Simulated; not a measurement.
{"series": "dissociative adsorption, as the reaction changes (crystal: Si; face: (001)-2×1 with rebonded SB steps; cover of the other sites: none; at two neighbouring rebonded atoms at a step's foot (bare Si and bare Si))", "what_changes": "the reaction", "about": "These values are gathered from the members' own records, and the series may have further members that aren't given here. A pair of members is compared in the methods that have both. The methods disagree on it if two put it in opposite orders, each by more than any stated margin, and it's otherwise too close to tell if one is within that margin. Signs are counted likewise. A percentage is null where the mean size is within the margin. Agreement between methods doesn't show that they're right.", "quantities": [{"quantity": "the barrier from the lowest earlier minimum on the surface to the saddle, in eV", "methods_and_checks": ["Plane-wave PAW DFT on slabs in the DFT code, with no zero-point terms. A learned potential proposed the structures, r²SCAN+rVV10 converged them, and any other method is a single point on those. This sort of step missed our check against measurements. Against 3 measured activation energies of hydrides' and HCl's sticking on Si(001) and Ge(001), with zero-point terms added and the lowest of our mechanisms for each, r²SCAN+rVV10 was off by 0.33 eV on average (98% of their mean size), and too low in each. On the same structures the error was 0.26 eV (77%) in HSE06-D3(BJ), 0.21 eV (62%) in rev-vdW-DF2, 0.19 eV (57%) in RPBE. An apparent activation energy of sticking is only a rough measure of the saddle's energy from the gas. RPBE has no dispersion term, so can put a state that dispersion binds, as it does a large adsorbed molecule, far too high. The methods' agreement is therefore also counted without it."], "members": [{"member": "AsH₂C(CH₃)₃(g) → AsHC(CH₃)₃* + H*", "note": "Its own record lists a doubt.", "r²SCAN+rVV10": 0.21, "HSE06-D3(BJ)": 0.24, "rev-vdW-DF2": 0.21, "RPBE": 0.22}, {"member": "AsH₃(g) → AsH₂* + H*", "note": "Its value was withheld."}, {"member": "BH₃(g) → BH₂* + H*", "note": "A path with no barrier was found."}, {"member": "GeH₄(g) → GeH₃* + H*", "note": "Its own record lists a doubt.", "r²SCAN+rVV10": 0.22, "HSE06-D3(BJ)": 0.31, "rev-vdW-DF2": 0.22, "RPBE": 0.08}, {"member": "Ge₂H₆(g) → Ge₂H₅* + H*", "note": "Its own record lists a doubt.", "r²SCAN+rVV10": 0.18, "HSE06-D3(BJ)": 0.26, "rev-vdW-DF2": 0.15, "RPBE": 0.31}, {"member": "H₂O(g) → OH* + H*", "note": "Its own record lists a doubt.", "r²SCAN+rVV10": 0.1, "HSE06-D3(BJ)": 0.19, "rev-vdW-DF2": 0.11, "RPBE": 0.16}, {"member": "NH₃(g) → NH₂* + H*", "note": "Its own record lists a doubt.", "r²SCAN+rVV10": 0.62, "HSE06-D3(BJ)": 0.78, "rev-vdW-DF2": 0.68, "RPBE": 0.74}, {"member": "PH₃(g) → PH₂* + H*", "note": "Its own record lists a doubt.", "r²SCAN+rVV10": 0.21, "HSE06-D3(BJ)": 0.26, "rev-vdW-DF2": 0.22, "RPBE": 0.23}, {"member": "SbH₃(g) → SbH₂* + H*", "note": "A path with no barrier was found."}, {"member": "SiHCl₃(g) → SiCl₃* + H*", "note": "Its own record lists a doubt.", "r²SCAN+rVV10": 0.09, "HSE06-D3(BJ)": 0.13, "rev-vdW-DF2": 0.1, "RPBE": 0.17}, {"member": "SiH₂Cl₂(g) → SiHCl₂* + H*", "note": "Its own record lists a doubt.", "r²SCAN+rVV10": 0.21, "HSE06-D3(BJ)": 0.21, "rev-vdW-DF2": 0.24, "RPBE": 0.08}, {"member": "SiH₃CH₃(g) → SiH₂CH₃* + H*", "note": "Its own record lists a doubt.", "r²SCAN+rVV10": 0.29, "HSE06-D3(BJ)": 0.36, "rev-vdW-DF2": 0.3, "RPBE": 0.21}, {"member": "SiH₃Cl(g) → SiH₂Cl* + H*", "note": "Its own record lists a doubt.", "r²SCAN+rVV10": 0.13, "HSE06-D3(BJ)": 0.11, "rev-vdW-DF2": 0.15, "RPBE": 0.13}, {"member": "SiH₄(g) → SiH₃* + H*", "note": "Its own record lists a doubt.", "r²SCAN+rVV10": 0.15, "HSE06-D3(BJ)": 0.18, "rev-vdW-DF2": 0.18, "RPBE": 0.1}, {"member": "Si₂H₆(g) → Si₂H₅* + H*", "note": "Its own record lists a doubt.", "r²SCAN+rVV10": 0.18, "HSE06-D3(BJ)": 0.23, "rev-vdW-DF2": 0.21, "RPBE": 0.18}, {"member": "Si₃H₈(g) → SiH(SiH₃)₂* + H*", "note": "Its own record lists a doubt.", "r²SCAN+rVV10": 0.15, "HSE06-D3(BJ)": 0.21, "rev-vdW-DF2": 0.17, "RPBE": 0.0}, {"member": "SnH₄(g) → SnH₃* + H*", "note": "A path with no barrier was found."}], "agreement": {"margin": 0.03, "all methods but RPBE": {"on_each_member's_sign": {"agree": 13, "disagree": 0}, "on_each_pair's_order": {"agree": 46, "disagree": 2, "too_close_to_tell": 30}}, "all methods": {"on_each_member's_sign": {"agree": 12, "disagree": 0, "too_close_to_tell": 1}, "on_each_pair's_order": {"agree": 31, "disagree": 22, "too_close_to_tell": 25}}, "HSE06-D3(BJ) against r²SCAN+rVV10": {"on_each_member's_sign": {"agree": 13, "disagree": 0}, "on_each_pair's_order": {"agree": 49, "disagree": 0, "too_close_to_tell": 29}, "mean_difference": 0.0562, "mean_absolute_difference_as_percent_of_the_mean_size": 28.1, "mean_absolute_difference_in_changes_between_members_as_percent_of_their_mean_size": 41.3}, "rev-vdW-DF2 against r²SCAN+rVV10": {"on_each_member's_sign": {"agree": 13, "disagree": 0}, "on_each_pair's_order": {"agree": 53, "disagree": 0, "too_close_to_tell": 25}, "mean_difference": 0.0154, "mean_absolute_difference_as_percent_of_the_mean_size": 9.5, "mean_absolute_difference_in_changes_between_members_as_percent_of_their_mean_size": 18.7}, "RPBE against r²SCAN+rVV10": {"on_each_member's_sign": {"agree": 12, "disagree": 0, "too_close_to_tell": 1}, "on_each_pair's_order": {"agree": 35, "disagree": 14, "too_close_to_tell": 29}, "mean_difference": -0.01, "mean_absolute_difference_as_percent_of_the_mean_size": 35.4, "mean_absolute_difference_in_changes_between_members_as_percent_of_their_mean_size": 91.1}}}, {"quantity": "the largest rise on the whole way from the reactants to the products, any desorption included, in eV", "methods_and_checks": ["Plane-wave PAW DFT on slabs in the DFT code, with no zero-point terms. A learned potential proposed the structures, r²SCAN+rVV10 converged them, and any other method is a single point on those. This sort of step missed our check against measurements. Against 3 measured activation energies of hydrides' and HCl's sticking on Si(001) and Ge(001), with zero-point terms added and the lowest of our mechanisms for each, r²SCAN+rVV10 was off by 0.33 eV on average (98% of their mean size), and too low in each. On the same structures the error was 0.26 eV (77%) in HSE06-D3(BJ), 0.21 eV (62%) in rev-vdW-DF2, 0.19 eV (57%) in RPBE. An apparent activation energy of sticking is only a rough measure of the saddle's energy from the gas. RPBE has no dispersion term, so can put a state that dispersion binds, as it does a large adsorbed molecule, far too high. The methods' agreement is therefore also counted without it."], "members": [{"member": "AsH₂C(CH₃)₃(g) → AsHC(CH₃)₃* + H*", "note": "Its own record lists a doubt.", "r²SCAN+rVV10": 0.21, "HSE06-D3(BJ)": 0.24, "rev-vdW-DF2": 0.21, "RPBE": 0.22}, {"member": "AsH₃(g) → AsH₂* + H*", "note": "Its value was withheld."}, {"member": "BH₃(g) → BH₂* + H*", "note": "A path with no barrier was found. The rise from the adsorbed complex is unknown."}, {"member": "GeH₄(g) → GeH₃* + H*", "note": "Its own record lists a doubt.", "r²SCAN+rVV10": 0.22, "HSE06-D3(BJ)": 0.31, "rev-vdW-DF2": 0.22, "RPBE": 0.08}, {"member": "Ge₂H₆(g) → Ge₂H₅* + H*", "note": "Its own record lists a doubt.", "r²SCAN+rVV10": 0.18, "HSE06-D3(BJ)": 0.26, "rev-vdW-DF2": 0.15, "RPBE": 0.31}, {"member": "H₂O(g) → OH* + H*", "note": "Its own record lists a doubt.", "r²SCAN+rVV10": 0.1, "HSE06-D3(BJ)": 0.19, "rev-vdW-DF2": 0.11, "RPBE": 0.16}, {"member": "NH₃(g) → NH₂* + H*", "note": "Its own record lists a doubt.", "r²SCAN+rVV10": 0.62, "HSE06-D3(BJ)": 0.78, "rev-vdW-DF2": 0.68, "RPBE": 0.74}, {"member": "PH₃(g) → PH₂* + H*", "note": "Its own record lists a doubt.", "r²SCAN+rVV10": 0.21, "HSE06-D3(BJ)": 0.26, "rev-vdW-DF2": 0.22, "RPBE": 0.23}, {"member": "SbH₃(g) → SbH₂* + H*", "note": "No saddle was found. Its own record lists a doubt.", "r²SCAN+rVV10": 0.0}, {"member": "SiHCl₃(g) → SiCl₃* + H*", "note": "Its own record lists a doubt.", "r²SCAN+rVV10": 0.09, "HSE06-D3(BJ)": 0.13, "rev-vdW-DF2": 0.1, "RPBE": 0.39}, {"member": "SiH₂Cl₂(g) → SiHCl₂* + H*", "note": "Its own record lists a doubt.", "r²SCAN+rVV10": 0.21, "HSE06-D3(BJ)": 0.21, "rev-vdW-DF2": 0.24, "RPBE": 0.24}, {"member": "SiH₃CH₃(g) → SiH₂CH₃* + H*", "note": "Its own record lists a doubt.", "r²SCAN+rVV10": 0.29, "HSE06-D3(BJ)": 0.36, "rev-vdW-DF2": 0.3, "RPBE": 0.21}, {"member": "SiH₃Cl(g) → SiH₂Cl* + H*", "note": "Its own record lists a doubt.", "r²SCAN+rVV10": 0.13, "HSE06-D3(BJ)": 0.11, "rev-vdW-DF2": 0.15, "RPBE": 0.22}, {"member": "SiH₄(g) → SiH₃* + H*", "note": "Its own record lists a doubt.", "r²SCAN+rVV10": 0.15, "HSE06-D3(BJ)": 0.18, "rev-vdW-DF2": 0.18, "RPBE": 0.1}, {"member": "Si₂H₆(g) → Si₂H₅* + H*", "note": "Its own record lists a doubt.", "r²SCAN+rVV10": 0.18, "HSE06-D3(BJ)": 0.23, "rev-vdW-DF2": 0.21, "RPBE": 0.23}, {"member": "Si₃H₈(g) → SiH(SiH₃)₂* + H*", "note": "Its own record lists a doubt.", "r²SCAN+rVV10": 0.15, "HSE06-D3(BJ)": 0.21, "rev-vdW-DF2": 0.17, "RPBE": 0.11}, {"member": "SnH₄(g) → SnH₃* + H*", "note": "No saddle was found. Its own record lists a doubt.", "r²SCAN+rVV10": 0.0}], "agreement": {"margin": 0.03, "all methods but RPBE": {"on_each_member's_sign": {"agree": 13, "disagree": 0}, "on_each_pair's_order": {"agree": 46, "disagree": 2, "too_close_to_tell": 30}}, "all methods": {"on_each_member's_sign": {"agree": 13, "disagree": 0}, "on_each_pair's_order": {"agree": 22, "disagree": 28, "too_close_to_tell": 28}}, "HSE06-D3(BJ) against r²SCAN+rVV10": {"on_each_member's_sign": {"agree": 13, "disagree": 0}, "on_each_pair's_order": {"agree": 49, "disagree": 0, "too_close_to_tell": 29}, "mean_difference": 0.0562, "mean_absolute_difference_as_percent_of_the_mean_size": 28.1, "mean_absolute_difference_in_changes_between_members_as_percent_of_their_mean_size": 41.3}, "rev-vdW-DF2 against r²SCAN+rVV10": {"on_each_member's_sign": {"agree": 13, "disagree": 0}, "on_each_pair's_order": {"agree": 53, "disagree": 0, "too_close_to_tell": 25}, "mean_difference": 0.0154, "mean_absolute_difference_as_percent_of_the_mean_size": 9.5, "mean_absolute_difference_in_changes_between_members_as_percent_of_their_mean_size": 18.7}, "RPBE against r²SCAN+rVV10": {"on_each_member's_sign": {"agree": 13, "disagree": 0}, "on_each_pair's_order": {"agree": 28, "disagree": 17, "too_close_to_tell": 33}, "mean_difference": 0.0385, "mean_absolute_difference_as_percent_of_the_mean_size": 40.9, "mean_absolute_difference_in_changes_between_members_as_percent_of_their_mean_size": 101.5}}}, {"quantity": "the saddle's energy from the gas, in eV", "methods_and_checks": ["Plane-wave PAW DFT on slabs in the DFT code, with no zero-point terms. A learned potential proposed the structures, r²SCAN+rVV10 converged them, and any other method is a single point on those. This sort of step missed our check against measurements. Against 3 measured activation energies of hydrides' and HCl's sticking on Si(001) and Ge(001), with zero-point terms added and the lowest of our mechanisms for each, r²SCAN+rVV10 was off by 0.33 eV on average (98% of their mean size), and too low in each. On the same structures the error was 0.26 eV (77%) in HSE06-D3(BJ), 0.21 eV (62%) in rev-vdW-DF2, 0.19 eV (57%) in RPBE. An apparent activation energy of sticking is only a rough measure of the saddle's energy from the gas. RPBE has no dispersion term, so can put a state that dispersion binds, as it does a large adsorbed molecule, far too high. The methods' agreement is therefore also counted without it."], "members": [{"member": "AsH₂C(CH₃)₃(g) → AsHC(CH₃)₃* + H*", "note": "Its own record lists a doubt.", "r²SCAN+rVV10": -1.5, "HSE06-D3(BJ)": -1.73, "rev-vdW-DF2": -1.29, "RPBE": -0.38}, {"member": "AsH₃(g) → AsH₂* + H*", "note": "Its value was withheld."}, {"member": "BH₃(g) → BH₂* + H*", "note": "A path with no barrier was found."}, {"member": "GeH₄(g) → GeH₃* + H*", "note": "Its own record lists a doubt.", "r²SCAN+rVV10": -0.32, "HSE06-D3(BJ)": -0.38, "rev-vdW-DF2": -0.28, "RPBE": 0.07}, {"member": "Ge₂H₆(g) → Ge₂H₅* + H*", "note": "Its own record lists a doubt.", "r²SCAN+rVV10": -0.62, "HSE06-D3(BJ)": -0.77, "rev-vdW-DF2": -0.61, "RPBE": 0.26}, {"member": "H₂O(g) → OH* + H*", "note": "Its own record lists a doubt.", "r²SCAN+rVV10": -0.85, "HSE06-D3(BJ)": -0.74, "rev-vdW-DF2": -0.69, "RPBE": -0.31}, {"member": "NH₃(g) → NH₂* + H*", "note": "Its own record lists a doubt.", "r²SCAN+rVV10": -1.05, "HSE06-D3(BJ)": -0.95, "rev-vdW-DF2": -0.82, "RPBE": -0.41}, {"member": "PH₃(g) → PH₂* + H*", "note": "Its own record lists a doubt.", "r²SCAN+rVV10": -1.14, "HSE06-D3(BJ)": -1.26, "rev-vdW-DF2": -0.95, "RPBE": -0.56}, {"member": "SbH₃(g) → SbH₂* + H*", "note": "A path with no barrier was found."}, {"member": "SiHCl₃(g) → SiCl₃* + H*", "note": "Its own record lists a doubt.", "r²SCAN+rVV10": -0.38, "HSE06-D3(BJ)": -0.53, "rev-vdW-DF2": -0.37, "RPBE": 0.39}, {"member": "SiH₂Cl₂(g) → SiHCl₂* + H*", "note": "Its own record lists a doubt.", "r²SCAN+rVV10": -0.41, "HSE06-D3(BJ)": -0.63, "rev-vdW-DF2": -0.39, "RPBE": 0.24}, {"member": "SiH₃CH₃(g) → SiH₂CH₃* + H*", "note": "Its own record lists a doubt.", "r²SCAN+rVV10": -0.4, "HSE06-D3(BJ)": -0.49, "rev-vdW-DF2": -0.33, "RPBE": 0.18}, {"member": "SiH₃Cl(g) → SiH₂Cl* + H*", "note": "Its own record lists a doubt.", "r²SCAN+rVV10": -0.36, "HSE06-D3(BJ)": -0.51, "rev-vdW-DF2": -0.31, "RPBE": 0.22}, {"member": "SiH₄(g) → SiH₃* + H*", "note": "Its own record lists a doubt.", "r²SCAN+rVV10": -0.29, "HSE06-D3(BJ)": -0.37, "rev-vdW-DF2": -0.23, "RPBE": 0.13}, {"member": "Si₂H₆(g) → Si₂H₅* + H*", "note": "Its own record lists a doubt.", "r²SCAN+rVV10": -0.53, "HSE06-D3(BJ)": -0.71, "rev-vdW-DF2": -0.46, "RPBE": 0.23}, {"member": "Si₃H₈(g) → SiH(SiH₃)₂* + H*", "note": "Its own record lists a doubt.", "r²SCAN+rVV10": -0.71, "HSE06-D3(BJ)": -0.96, "rev-vdW-DF2": -0.69, "RPBE": 0.11}, {"member": "SnH₄(g) → SnH₃* + H*", "note": "A path with no barrier was found."}], "agreement": {"margin": 0.03, "all methods but RPBE": {"on_each_member's_sign": {"agree": 13, "disagree": 0}, "on_each_pair's_order": {"agree": 67, "disagree": 1, "too_close_to_tell": 10}}, "all methods": {"on_each_member's_sign": {"agree": 4, "disagree": 9}, "on_each_pair's_order": {"agree": 44, "disagree": 21, "too_close_to_tell": 13}}, "HSE06-D3(BJ) against r²SCAN+rVV10": {"on_each_member's_sign": {"agree": 13, "disagree": 0}, "on_each_pair's_order": {"agree": 68, "disagree": 1, "too_close_to_tell": 9}, "mean_difference": -0.113, "mean_absolute_difference_as_percent_of_the_mean_size": 22.1, "mean_absolute_difference_in_changes_between_members_as_percent_of_their_mean_size": 30.0}, "rev-vdW-DF2 against r²SCAN+rVV10": {"on_each_member's_sign": {"agree": 13, "disagree": 0}, "on_each_pair's_order": {"agree": 70, "disagree": 0, "too_close_to_tell": 8}, "mean_difference": 0.0877, "mean_absolute_difference_as_percent_of_the_mean_size": 13.3, "mean_absolute_difference_in_changes_between_members_as_percent_of_their_mean_size": 21.4}, "RPBE against r²SCAN+rVV10": {"on_each_member's_sign": {"agree": 4, "disagree": 9}, "on_each_pair's_order": {"agree": 49, "disagree": 17, "too_close_to_tell": 12}, "mean_difference": 0.672, "mean_absolute_difference_as_percent_of_the_mean_size": 102.0, "mean_absolute_difference_in_changes_between_members_as_percent_of_their_mean_size": 53.8}}}, {"quantity": "the adsorption energy, in eV", "methods_and_checks": ["Plane-wave PAW DFT on slabs in the DFT code, with no zero-point terms. A learned potential proposed the structures, r²SCAN+rVV10 converged them, and any other method is a single point on those. This sort of step missed our check against measurements. Against 3 measured activation energies of hydrides' and HCl's sticking on Si(001) and Ge(001), with zero-point terms added and the lowest of our mechanisms for each, r²SCAN+rVV10 was off by 0.33 eV on average (98% of their mean size), and too low in each. On the same structures the error was 0.26 eV (77%) in HSE06-D3(BJ), 0.21 eV (62%) in rev-vdW-DF2, 0.19 eV (57%) in RPBE. An apparent activation energy of sticking is only a rough measure of the saddle's energy from the gas. RPBE has no dispersion term, so can put a state that dispersion binds, as it does a large adsorbed molecule, far too high. The methods' agreement is therefore also counted without it."], "members": [{"member": "AsH₂C(CH₃)₃(g) → AsHC(CH₃)₃* + H*", "note": "Its own record lists a doubt.", "r²SCAN+rVV10": -1.71, "HSE06-D3(BJ)": -1.98, "rev-vdW-DF2": -1.5, "RPBE": -0.6}, {"member": "AsH₃(g) → AsH₂* + H*", "note": "Its own record lists a doubt.", "r²SCAN+rVV10": -1.05, "HSE06-D3(BJ)": -1.28, "rev-vdW-DF2": -0.89, "RPBE": -0.51}, {"member": "BH₃(g) → BH₂* + H*", "note": "Its own record lists a doubt. In its lowest product a fragment is also bonded to a further atom of the surface, and other members may have missed such a form.", "r²SCAN+rVV10": -1.54, "HSE06-D3(BJ)": -1.57, "rev-vdW-DF2": -1.46, "RPBE": -1.23}, {"member": "GeH₄(g) → GeH₃* + H*", "note": "Its own record lists a doubt.", "r²SCAN+rVV10": -0.55, "HSE06-D3(BJ)": -0.69, "rev-vdW-DF2": -0.5, "RPBE": -0.02}, {"member": "Ge₂H₆(g) → Ge₂H₅* + H*", "note": "Its own record lists a doubt.", "r²SCAN+rVV10": -0.8, "HSE06-D3(BJ)": -1.04, "rev-vdW-DF2": -0.76, "RPBE": -0.05}, {"member": "H₂O(g) → OH* + H*", "note": "Its own record lists a doubt.", "r²SCAN+rVV10": -0.95, "HSE06-D3(BJ)": -0.93, "rev-vdW-DF2": -0.8, "RPBE": -0.47}, {"member": "NH₃(g) → NH₂* + H*", "note": "Its own record lists a doubt.", "r²SCAN+rVV10": -1.67, "HSE06-D3(BJ)": -1.73, "rev-vdW-DF2": -1.5, "RPBE": -1.15}, {"member": "PH₃(g) → PH₂* + H*", "note": "Its own record lists a doubt.", "r²SCAN+rVV10": -1.35, "HSE06-D3(BJ)": -1.51, "rev-vdW-DF2": -1.17, "RPBE": -0.79}, {"member": "SiHCl₃(g) → SiCl₃* + H*", "note": "Its own record lists a doubt.", "r²SCAN+rVV10": -0.47, "HSE06-D3(BJ)": -0.66, "rev-vdW-DF2": -0.47, "RPBE": 0.22}, {"member": "SiH₂Cl₂(g) → SiHCl₂* + H*", "note": "Its own record lists a doubt.", "r²SCAN+rVV10": -0.62, "HSE06-D3(BJ)": -0.84, "rev-vdW-DF2": -0.63, "RPBE": 0.16}, {"member": "SiH₃CH₃(g) → SiH₂CH₃* + H*", "note": "Its own record lists a doubt.", "r²SCAN+rVV10": -0.69, "HSE06-D3(BJ)": -0.84, "rev-vdW-DF2": -0.63, "RPBE": -0.03}, {"member": "SiH₃Cl(g) → SiH₂Cl* + H*", "note": "Its own record lists a doubt.", "r²SCAN+rVV10": -0.49, "HSE06-D3(BJ)": -0.61, "rev-vdW-DF2": -0.46, "RPBE": 0.09}, {"member": "SiH₄(g) → SiH₃* + H*", "note": "Its own record lists a doubt.", "r²SCAN+rVV10": -0.44, "HSE06-D3(BJ)": -0.55, "rev-vdW-DF2": -0.41, "RPBE": 0.03}, {"member": "Si₂H₆(g) → Si₂H₅* + H*", "note": "Its own record lists a doubt.", "r²SCAN+rVV10": -0.71, "HSE06-D3(BJ)": -0.94, "rev-vdW-DF2": -0.68, "RPBE": 0.05}, {"member": "Si₃H₈(g) → SiH(SiH₃)₂* + H*", "note": "Its own record lists a doubt.", "r²SCAN+rVV10": -0.86, "HSE06-D3(BJ)": -1.17, "rev-vdW-DF2": -0.86, "RPBE": 0.11}], "agreement": {"margin": 0.03, "all methods but RPBE": {"on_each_member's_sign": {"agree": 15, "disagree": 0}, "on_each_pair's_order": {"agree": 95, "disagree": 2, "too_close_to_tell": 8}}, "all methods": {"on_each_member's_sign": {"agree": 7, "disagree": 5, "too_close_to_tell": 3}, "on_each_pair's_order": {"agree": 77, "disagree": 19, "too_close_to_tell": 9}}, "HSE06-D3(BJ) against r²SCAN+rVV10": {"on_each_member's_sign": {"agree": 15, "disagree": 0}, "on_each_pair's_order": {"agree": 97, "disagree": 2, "too_close_to_tell": 6}, "mean_difference": -0.163, "mean_absolute_difference_as_percent_of_the_mean_size": 17.8, "mean_absolute_difference_in_changes_between_members_as_percent_of_their_mean_size": 21.4}, "rev-vdW-DF2 against r²SCAN+rVV10": {"on_each_member's_sign": {"agree": 15, "disagree": 0}, "on_each_pair's_order": {"agree": 97, "disagree": 1, "too_close_to_tell": 7}, "mean_difference": 0.0787, "mean_absolute_difference_as_percent_of_the_mean_size": 8.6, "mean_absolute_difference_in_changes_between_members_as_percent_of_their_mean_size": 16.9}, "RPBE against r²SCAN+rVV10": {"on_each_member's_sign": {"agree": 7, "disagree": 5, "too_close_to_tell": 3}, "on_each_pair's_order": {"agree": 83, "disagree": 14, "too_close_to_tell": 8}, "mean_difference": 0.647, "mean_absolute_difference_as_percent_of_the_mean_size": 69.9, "mean_absolute_difference_in_changes_between_members_as_percent_of_their_mean_size": 45.7}}}, {"quantity": "the reaction energy, in eV", "methods_and_checks": ["Plane-wave PAW DFT on slabs in the DFT code, with no zero-point terms. A learned potential proposed the structures, r²SCAN+rVV10 converged them, and any other method is a single point on those. This sort of step missed our check against measurements. Against 3 measured activation energies of hydrides' and HCl's sticking on Si(001) and Ge(001), with zero-point terms added and the lowest of our mechanisms for each, r²SCAN+rVV10 was off by 0.33 eV on average (98% of their mean size), and too low in each. On the same structures the error was 0.26 eV (77%) in HSE06-D3(BJ), 0.21 eV (62%) in rev-vdW-DF2, 0.19 eV (57%) in RPBE. An apparent activation energy of sticking is only a rough measure of the saddle's energy from the gas. RPBE has no dispersion term, so can put a state that dispersion binds, as it does a large adsorbed molecule, far too high. The methods' agreement is therefore also counted without it."], "members": [{"member": "AsH₂C(CH₃)₃(g) → AsHC(CH₃)₃* + H*", "note": "Its own record lists a doubt.", "r²SCAN+rVV10": -2.99, "HSE06-D3(BJ)": -3.12, "rev-vdW-DF2": -2.69, "RPBE": -1.71}, {"member": "AsH₃(g) → AsH₂* + H*", "note": "Its own record lists a doubt.", "r²SCAN+rVV10": -2.67, "HSE06-D3(BJ)": -2.74, "rev-vdW-DF2": -2.37, "RPBE": -1.99}, {"member": "BH₃(g) → BH₂* + H*", "note": "Its own record lists a doubt. In its lowest product a fragment is also bonded to a further atom of the surface, and other members may have missed such a form.", "r²SCAN+rVV10": -2.75, "HSE06-D3(BJ)": -2.71, "rev-vdW-DF2": -2.48, "RPBE": -2.14}, {"member": "GeH₄(g) → GeH₃* + H*", "note": "Its own record lists a doubt.", "r²SCAN+rVV10": -2.57, "HSE06-D3(BJ)": -2.63, "rev-vdW-DF2": -2.28, "RPBE": -1.91}, {"member": "Ge₂H₆(g) → Ge₂H₅* + H*", "note": "Its own record lists a doubt.", "r²SCAN+rVV10": -3.07, "HSE06-D3(BJ)": -3.28, "rev-vdW-DF2": -2.8, "RPBE": -2.13}, {"member": "H₂O(g) → OH* + H*", "note": "Its own record lists a doubt.", "r²SCAN+rVV10": -2.96, "HSE06-D3(BJ)": -2.81, "rev-vdW-DF2": -2.62, "RPBE": -2.31}, {"member": "NH₃(g) → NH₂* + H*", "note": "Its own record lists a doubt.", "r²SCAN+rVV10": -2.61, "HSE06-D3(BJ)": -2.52, "rev-vdW-DF2": -2.31, "RPBE": -1.94}, {"member": "PH₃(g) → PH₂* + H*", "note": "Its own record lists a doubt.", "r²SCAN+rVV10": -2.58, "HSE06-D3(BJ)": -2.64, "rev-vdW-DF2": -2.29, "RPBE": -1.91}, {"member": "SbH₃(g) → SbH₂* + H*", "note": "Its own record lists a doubt.", "r²SCAN+rVV10": -2.82, "HSE06-D3(BJ)": -2.93, "rev-vdW-DF2": -2.52, "RPBE": -2.09}, {"member": "SiHCl₃(g) → SiCl₃* + H*", "note": "Its own record lists a doubt.", "r²SCAN+rVV10": -2.69, "HSE06-D3(BJ)": -2.85, "rev-vdW-DF2": -2.42, "RPBE": -1.67}, {"member": "SiH₂Cl₂(g) → SiHCl₂* + H*", "note": "Its own record lists a doubt.", "r²SCAN+rVV10": -2.69, "HSE06-D3(BJ)": -2.88, "rev-vdW-DF2": -2.46, "RPBE": -1.79}, {"member": "SiH₃CH₃(g) → SiH₂CH₃* + H*", "note": "Its own record lists a doubt.", "r²SCAN+rVV10": -2.58, "HSE06-D3(BJ)": -2.69, "rev-vdW-DF2": -2.31, "RPBE": -1.78}, {"member": "SiH₃Cl(g) → SiH₂Cl* + H*", "note": "Its own record lists a doubt.", "r²SCAN+rVV10": -2.61, "HSE06-D3(BJ)": -2.74, "rev-vdW-DF2": -2.35, "RPBE": -1.79}, {"member": "SiH₄(g) → SiH₃* + H*", "note": "Its own record lists a doubt.", "r²SCAN+rVV10": -2.44, "HSE06-D3(BJ)": -2.49, "rev-vdW-DF2": -2.14, "RPBE": -1.8}, {"member": "Si₂H₆(g) → Si₂H₅* + H*", "note": "Its own record lists a doubt.", "r²SCAN+rVV10": -2.83, "HSE06-D3(BJ)": -3.03, "rev-vdW-DF2": -2.55, "RPBE": -1.89}, {"member": "Si₃H₈(g) → SiH(SiH₃)₂* + H*", "note": "Its own record lists a doubt.", "r²SCAN+rVV10": -3.1, "HSE06-D3(BJ)": -3.41, "rev-vdW-DF2": -2.84, "RPBE": -1.86}, {"member": "SnH₄(g) → SnH₃* + H*", "note": "Its own record lists a doubt.", "r²SCAN+rVV10": -2.75, "HSE06-D3(BJ)": -2.83, "rev-vdW-DF2": -2.44, "RPBE": -2.06}], "agreement": {"margin": 0.03, "all methods but RPBE": {"on_each_member's_sign": {"agree": 17, "disagree": 0}, "on_each_pair's_order": {"agree": 106, "disagree": 9, "too_close_to_tell": 21}}, "all methods": {"on_each_member's_sign": {"agree": 17, "disagree": 0}, "on_each_pair's_order": {"agree": 60, "disagree": 55, "too_close_to_tell": 21}}, "HSE06-D3(BJ) against r²SCAN+rVV10": {"on_each_member's_sign": {"agree": 17, "disagree": 0}, "on_each_pair's_order": {"agree": 106, "disagree": 8, "too_close_to_tell": 22}, "mean_difference": -0.0935, "mean_absolute_difference_as_percent_of_the_mean_size": 4.6, "mean_absolute_difference_in_changes_between_members_as_percent_of_their_mean_size": 58.4}, "rev-vdW-DF2 against r²SCAN+rVV10": {"on_each_member's_sign": {"agree": 17, "disagree": 0}, "on_each_pair's_order": {"agree": 116, "disagree": 0, "too_close_to_tell": 20}, "mean_difference": 0.285, "mean_absolute_difference_as_percent_of_the_mean_size": 10.4, "mean_absolute_difference_in_changes_between_members_as_percent_of_their_mean_size": 12.8}, "RPBE against r²SCAN+rVV10": {"on_each_member's_sign": {"agree": 17, "disagree": 0}, "on_each_pair's_order": {"agree": 74, "disagree": 36, "too_close_to_tell": 26}, "mean_difference": 0.82, "mean_absolute_difference_as_percent_of_the_mean_size": 29.8, "mean_absolute_difference_in_changes_between_members_as_percent_of_their_mean_size": 103.2}}}]}